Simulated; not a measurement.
{"formula": "C16H14N2O4", "space_group": "P-1", "property": "refractive index and optical absorption", "method": {"name": "r²SCAN+rVV10 by independent particles, moved to HSE06's gap, without excitons, local fields, phonons or spin–orbit coupling", "program": "dft", "known_error": "In our tests on three crystals of molecules or rare-gas atoms the refractive index was 6 to 9% too high, partly because their relaxed cells are denser than the measured ones."}, "notes": ["Local fields, which are strong in a molecule or a molecular ion, would lower the index most along its bonds, and can halve the birefringence, though they hardly changed a carbonate's.", "The onsets rest on HSE06's gap, which is too narrow in such crystals, and leave out excitons, which lower a real edge and so take back much of that error, or reverse it. In our two tests, that gap lay 0.3 and 0.4 eV above the measured edge of absorption.", "Coordinates of k are in the reciprocal axes of the conventional cell.", "The remaining notes are on the crystal's structure and ground state.", "In a crystal of molecules, the gap in r²SCAN+rVV10 was typically 35 to 45% narrower than by G₀W₀ in our tests."], "values": {"refractive_index_at_long_wavelengths": 1.85, "electronic_permittivity": 3.44, "refractive_index_at_589_nm": 1.94, "refractive_index_at_589_nm_by_polarisation": {"at 52° from c": 1.53, "at 36° from a": 1.9, "at 25° from b": 2.31}, "birefringence_at_long_wavelengths": 0.638, "birefringence_at_589_nm": 0.78, "abbe_number": 12, "onset_of_direct_absorption_at_1_per_μm_eV": 3.53, "onset_above_band_gap_eV": 0.0, "onset_of_direct_absorption_at_10_per_μm_eV": 3.64, "direct_absorption_at_589_nm_per_μm": 0, "efficiency_of_an_ideal_solar_cell_0.5_μm_thick_by_direct_absorption_percent": 1.1}, "structure": {"cell": {"a": 5.899, "b": 7.501, "c": 8.096, "alpha": 93.99, "beta": 93.9, "gamma": 113.04}, "sites": [["C", "2i", 0.0012, 0.217, 0.4082], ["C", "2i", 0.0793, 0.951, 0.5213], ["C", "2i", 0.166, 0.6881, 0.6409], ["C", "2i", 0.2212, 0.2701, 0.9824], ["C", "2i", 0.295, 0.1335, 0.0476], ["C", "2i", 0.4417, 0.8288, 0.1692], ["C", "2i", 0.4637, 0.0766, 0.9693], ["C", "2i", 0.4749, 0.3068, 0.7737], ["H", "2i", 0.0891, 0.3152, 0.0409], ["H", "2i", 0.1928, 0.2857, 0.3818], ["H", "2i", 0.1801, 0.4798, 0.7723], ["H", "2i", 0.2186, 0.0722, 0.1581], ["H", "2i", 0.2723, 0.0178, 0.4966], ["H", "2i", 0.3081, 0.8607, 0.2371], ["H", "2i", 0.4579, 0.6229, 0.3361], ["O", "2i", 0.0611, 0.5461, 0.7341], ["O", "2i", 0.3774, 0.7358, 0.6018], ["N", "2i", 0.3063, 0.3537, 0.8463]], "relaxed_in": "r²SCAN+rVV10", "starting_structure": "a measured one from the Crystallography Open Database"}, "ground_state": {"method": "r²SCAN+rVV10", "program": "dft", "energy_above_hull_meV_per_atom": 215, "magnetic_order": "none"}, "notes_on_the_results": {"notes": ["Every transition is moved up by 0.77 eV, which makes the least direct gap 3.53 eV, as in HSE06. That is also its band gap.", "The transition across r²SCAN+rVV10's least direct gap, at the zone-boundary point k = (0.5, 0, −0.5), is weak: its Kane energy 2|p|²/m is 0.52 eV, as a mean over polarisations. The first transition at that point whose mean Kane energy is 1 eV or more lies 0.48 eV higher.", "Some polarisation reaches 1 per μm at 3.53 eV, and at 3.96 eV all of them do, a spread of 0.43 eV. The first polarisation lies at 27° from b and the last at 50° from a, 82° apart.", "Up to 11 eV, the mean ε₂, smoothed by 0.1 eV, has 6 peaks, of which the lowest in energy and the most prominent are 5.0 at 4.1 eV, 3.4 at 4.6 eV, 2.3 at 6.6 eV and 1.3 at 8.2 eV.", "The remaining notes are on the crystal's structure and ground state.", "Its volume ends 7% smaller than in the measured structure from which it began. The calculation leaves out thermal and zero-point expansion."]}, "run_times": {"this_property": ["HSE06 single point with band energies (36 atoms, 36 k-points, bands at 6 k-points): 35 s on 16 vCPUs (Intel Xeon).", "r²SCAN+rVV10 single point with independent-particle optics (36 atoms, 60 k-points, 139 bands, k·p interpolation between the k-points): 39 s on 16 vCPUs (Intel Xeon).", "r²SCAN+rVV10 single point with independent-particle optics (36 atoms, 60 k-points, 1 k-point for the optics, 50 empty bands): 22 s on 16 vCPUs (Intel Xeon).", "Together these used 26 vCPU-minutes."]}}